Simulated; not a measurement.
{"formula": "Ag3Au4Ga", "space_group": "Immm", "property": "relaxed structure and formation energy", "method": {"name": "r²SCAN", "program": "dft", "known_error": "On alloys and other crystals with few anions or none in our tests, it missed measured formation enthalpies by 0.05 eV per atom and volumes by 1.5% on average. Its competing phases and elements may have used any of our builds. Put on one zero, their energies agreed within 0.13 meV per atom in nine of ten, but about one magnetic run in fifty ended in another state."}, "notes": ["DFT took every step of the relaxation. No distortion of lower symmetry was looked for, except any that an order of spins or orbitals brings, so the crystal may be unstable against one.", "The values with spin–orbit coupling rest on a further run, with no atom moved. All the others leave it out.", "The hull is built from a list of measured and predicted phases of these elements, in the same method. Most of those were relaxed by a learned potential and then loosely by DFT, which in a few left the potential's cell as it was.", "In our tests the cohesive energies of 22 transition metals missed by 0.4 eV per atom on average, and a compound carries its elements' errors in proportion.", "The states at the Fermi level are averaged over about 0.1 eV.", "A label such as Ag1 counts that element's sites, in the structure's order.", "The formation energy is relative to fcc Ag, fcc Au and α-Ga.", "Our list of phases has no other structure of this formula, so none was compared."], "caution": "Some of these results are doubtful; see the notes after them.", "values": {"formation_energy_eV_per_atom": -0.042, "energy_above_hull_meV_per_atom": 72, "cohesive_energy_eV_per_atom": 3.18, "band_gap_eV": 0.0, "states_at_fermi_level_per_eV_per_atom": 0.28, "unenhanced_sommerfeld_coefficient_mJ_per_K2_per_mol_of_atoms": 0.65, "density_g_per_cm3": 14.15, "volume_Å3_per_atom": 17.32, "magnetic_order": "none", "formation_energy_with_spin_orbit_eV_per_atom": -0.042, "band_gap_with_spin_orbit_eV": 0.0, "states_at_fermi_level_with_spin_orbit_per_eV_per_atom": 0.28, "dimensions_of_bonding": 3, "is_polar": false, "nearest_neighbours_Å": {"Au–Ga": 2.61, "Ag–Ga": 2.82, "Ag–Ag": 2.86, "Ag–Au": 2.86}, "neighbours": {"Ag1": "4 Ga at 2.82 Å, 8 Au (4 at 3.00 and 4 at 3.12 Å) and 2 Ag at 3.17 Å", "Ag2": "6 Ag (4 at 2.86 and 2 at 3.17 Å) and 6 Au (4 at 2.86 and 2 at 3.01 Å) [anticuboctahedron]", "Au1": "6 Ag (2 at 2.86, 2 at 3.00 and 2 at 3.01 Å) and 6 Au (4 at 2.86 and 2 at 3.17 Å)", "Au2": "2 Ga at 2.61 Å, 6 Au (4 at 2.86 and 2 at 3.17 Å) and 4 Ag (2 at 2.86 and 2 at 3.12 Å) [distorted anticuboctahedron]", "Ga": "4 Au at 2.61 Å and 4 Ag at 2.82 Å"}, "shortest_distances_of_other_pairs_Å": {"Ga–Ga": 3.17}, "lowest_mixture_of_other_formulas": [{"formula": "AgAu", "space_group": "P4/mmm", "share_of_atoms": 0.75, "formation_energy_eV_per_atom": -0.079, "structure_is_by_analogy": true}, {"formula": "AuGa", "space_group": "Pnma", "share_of_atoms": 0.25, "formation_energy_eV_per_atom": -0.219, "structure_is_from": "the Materials Project"}], "energy_above_that_mixture_meV_per_atom": 72, "lower_form_from_a_second_start": {"space_group": "I4/mmm", "cell": {"a": 4.134, "c": 16.11}, "sites": [["Ag", "2a", 0, 0, 0], ["Ag", "4e", 0, 0, 0.2482], ["Au", "8g", 0, 0.5, 0.1221], ["Ga", "2b", 0, 0, 0.5]]}}, "structure": {"cell": {"a": 3.173, "b": 4.661, "c": 18.738}, "sites": [["Ag", "2a", 0, 0, 0], ["Ag", "4i", 0, 0, 0.2627], ["Au", "4j", 0.5, 0, 0.1357], ["Au", "4j", 0.5, 0, 0.3896], ["Ga", "2c", 0.5, 0.5, 0]], "relaxed_in": "r²SCAN", "before_relaxation": {"source": "a calculated one from the Alexandria database", "space_group": "Immm", "cell": {"a": 2.995, "b": 4.836, "c": 19.791}, "sites": [["Ag", "2a", 0, 0, 0], ["Ag", "4i", 0, 0, 0.2651], ["Au", "4j", 0.5, 0, 0.1384], ["Au", "4j", 0.5, 0, 0.3903], ["Ga", "2c", 0.5, 0.5, 0]]}}, "notes_on_the_results": {"notes": ["Started from a learned potential's guess instead, DFT relaxes the crystal into another form, with space group I4/mmm and 17.21 Å³ per atom, which is 33 meV per atom lower, and which the energy above the hull doesn't count.", "Neighbours in that form: Ag1 has 8 Au at 2.85 Å and 4 Ga at 2.92 Å [cuboctahedron]. Ag2 has 8 Au (4 at 2.90 and 4 at 2.94 Å) and 4 Ag at 2.92 Å [cuboctahedron]. Au has 6 Ag (2 at 2.85, 2 at 2.90 and 2 at 2.94 Å), 2 Ga at 2.85 Å and 4 Au at 2.92 Å [cuboctahedron]. Ga has 8 Au at 2.85 Å and 4 Ag at 2.92 Å [cuboctahedron].", "The other values and the later notes are of the crystal, and not of that form.", "No lower state came from starting with parallel spins."]}, "run_times": {"relaxation_and_ground_state": ["The learned potential PET-MAD, first guess at the structure, which DFT may not use (8 atoms): 13 s on 4 vCPUs (AMD EPYC).", "r²SCAN single point, 9 runs (8 atoms): from 19 s (243 k-points, light settings) to 29 s (640 k-points) on 4 vCPUs (Intel Xeon), summing to 3.4 min.", "r²SCAN relaxation, 4 runs (8 atoms): from 12 s (336 k-points, 6 steps) to 36 s (320 k-points, 8 steps) on 16 vCPUs (Intel Xeon), summing to 91 s.", "r²SCAN relaxation (8 atoms, 96 k-points, 5 steps): 22 s on 4 vCPUs (Intel Xeon).", "r²SCAN single point with band energies (8 atoms, 400 k-points, bands at 297 k-points): 49 s on 16 vCPUs (Intel Xeon).", "r²SCAN single point with density of states (8 atoms, 200 k-points, 1,600-point k-mesh for the density of states): 12 s on 16 vCPUs (Intel Xeon).", "r²SCAN+SOC single point with density of states (8 atoms, 200 k-points, 1,600-point k-mesh for the density of states): 60 s on 16 vCPUs (Intel Xeon).", "Together these used 73 vCPU-minutes."]}}